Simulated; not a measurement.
{"formula": "HfFe4Ir", "space_group": "F-43m", "property": "magnetocrystalline anisotropy and orbital moments", "method": {"name": "r²SCAN with spin–orbit coupling, by second variation with a local stand-in for r²SCAN's exchange–correlation kernel in the spins' response", "program": "dft", "known_error": "We haven't tested its orbital moments against measurements."}, "notes": ["Orbital moments are means over a site's atoms, within atomic spheres, in second variation, and positive where parallel to the atom's spin.", "The finest k-mesh has 512 points, with 56 empty bands and a smearing of 0.1 eV.", "The remaining notes are on the crystal's structure and ground state.", "r²SCAN puts the magnetic metals Cr, Fe and Co too low in energy beside many of their compounds, so one that has been made can seem unstable, most of all where that element is among its competing phases.", "The magnetic orders were compared without spin–orbit coupling, which is strong on Ir, and can change which is lowest.", "r²SCAN can give a metal moments that are too large, or that the real one lacks, and can choose the wrong order."], "values": {"anisotropy_constant_MJ_per_m3": null, "spin_magnetisation_T": 1.52, "orbital_moments_μB": {"spins along a": {"Hf": -0.038, "Fe": 0.072, "Ir": 0.152}}}, "structure": {"cell": {"a": 6.864}, "sites": [["Hf", "4a", 0, 0, 0], ["Fe", "16e", 0.6245, 0.6245, 0.6245], ["Ir", "4c", 0.25, 0.25, 0.25]], "relaxed_in": "r²SCAN", "starting_structure": "a calculated one from the Alexandria database"}, "ground_state": {"method": "r²SCAN", "program": "dft", "energy_above_hull_meV_per_atom": 95, "magnetic_order": "ferromagnetic"}, "notes_on_the_results": {"notes": ["Spin–orbit coupling is added to the collinear state by second variation. In r²SCAN the spin moments within atomic spheres are Hf −0.35, Fe 2.70, Ir 0.82 μB.", "The crystal and its order are cubic, so to second order in the coupling no direction is favoured. The fourth-order constant that is left isn't calculated. In a metal it is usually some hundredths of a MJ/m³, but can be much more where an atom has a large orbital moment."]}, "run_times": {"this_property": ["r²SCAN single point with force-theorem magnetic anisotropy (6 atoms, 8×8×8 k-mesh, spin-polarised): 42 s on 4 vCPUs (AMD EPYC)."]}}